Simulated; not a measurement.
{"material": "amorphous Sn₃₁Zn₃₀In₂₆Ga₁₃ oxide", "family": "amorphous oxide semiconductors", "design": {"base": "Zn", "second": "Ga", "second_percent": 13, "third": "Sn", "third_percent": 31, "fourth": "In", "fourth_percent": 26}, "nominal_atomic_percent": {"Ga": 5.19, "In": 10.38, "O": 60.08, "Sn": 12.38, "Zn": 11.98}, "method": "One cell of this glass, which learned potentials quenched from the melt and DFT then relaxed. One cell's values scatter about the glass's. Springs kept the hot anions from pairing. So fast a quench leaves more disorder than a real glass has, and the composition may really crystallise or unmix. VASP then calculated the cells in r²SCAN+rVV10 at one k-point, without spin. A cell counts as relaxed if no force is over 0.15 eV/Å. A learned potential proposes how the ions follow a strain or a field, and directions in which it slides are pinned. That can leave one cell's modulus a fifth too high. The moduli are Voigt's averages, an upper bound. Neighbours are counted within 1.32 times the cation's usual distance to its three nearest anions, and their means are over the cations. The mean bond length averages each kind of bond's median. The formation energy is from the elements' crystals and molecules, whose runs had their own cutoff and k-meshes, with no correction. The electrons' responses are plain r²SCAN's. ε∞ is from our DFT code, by perturbation theory on a 3×3×3 mesh, with the cells as VASP had relaxed them. The ions' part of κ is VASP's, with Born charges from a finite field at one k-point. The spectrum is VASP's, of independent electrons on a 3×3×3 mesh, with the empty bands raised by HSE06's shift. Tauc's line is fitted where α is 30,000 to 200,000 per cm, and no gap is given where it ends well below the cells' lowest transitions. The index is at 633 nm, from our DFT code's ε∞, with that spectrum's dispersion.", "check_against_measurements": {"summary": "Against measurements on dense films and bulk glasses of oxides and oxynitrides, this method's mean error, and its root-mean-square error in a change, were: density 1% low and 5% (45 cases); Young's modulus 18% low and 21% (29 cases); index 1% high and 3% (34 cases); dielectric constant κ 3% low and 37% (76 cases); Tauc gap 13% low and 23% (31 cases, and 1 with no value). Over amorphous materials of all sorts, they were 1% high and 2% for 50 bond lengths, and 1% high and 13% for 53 coordination numbers. No formation energy or thermal conductivity was compared. Those cases had ε∞ from VASP's finite field at one k-point, so the index and κ with our DFT code's ε∞ haven't been compared with measurements.", "properties": {"density": {"bar": "met", "least_change_taken_as_resolved": "12%"}, "Young's modulus": {"bar": "missed, with an error in a change of 21% (23% among films), against a bar of 11% and 64% for predicting no change", "least_change_taken_as_resolved": "26%"}, "refractive index": {"bar": "missed, with an error in a change of 4.1% among films, against a bar of 3.5% and 19% for predicting no change", "least_change_taken_as_resolved": "7%"}, "dielectric constant κ": {"bar": "missed, with an error in a change of 37% (45% among films), against a bar of 15% and 90% for predicting no change", "least_change_taken_as_resolved": "57%"}, "mean bond length": {"bar": "missed, with an error in a change of 2.7% among films, against a bar of 2% and 22% for predicting no change", "least_change_taken_as_resolved": "4%"}, "mean coordination number": {"bar": "missed, with an error in a change of 13% (15% among films), against a bar of 10% and 69% for predicting no change", "least_change_taken_as_resolved": "17%"}}}, "atoms_in_the_cell": {"Ga": 6, "In": 10, "O": 62, "Sn": 13, "Zn": 12}, "density_g_per_cm3": 6.299, "youngs_modulus_gpa": 116.54, "mean_coordination": 5.244, "mean_bond_length_angstrom": 2.056, "formation_energy_ev_per_atom": -1.766, "static_dielectric_constant": 14.551, "refractive_index": 2.12, "bulk_modulus_gpa": 118.906, "shear_modulus_gpa": 43.594, "electronic_dielectric_constant": 4.255, "hse06_gap_between_levels_at_gamma_ev": 2.234, "failures": [], "structure_from_the_learned_potential": {"cubic_cell_side_angstrom": 10.882, "positions_angstrom": {"Ga": [[6.1, 5.318, 2.276], [2.783, 9.748, 9.975], [3.769, 5.149, 4.449], [5.332, 10.667, 3.723], [9.674, 5.956, 7.86], [5.781, 10.473, 0.922]], "In": [[2.809, 0.869, 1.426], [2.433, 7.208, 7.121], [7.037, 1.837, 6.444], [3.562, 8.107, 2.177], [7.168, 5.436, 5.381], [10.052, 10.412, 7.201], [7.321, 0.053, 9.197], [10.491, 10.833, 0.073], [4.583, 4.426, 7.724], [0.291, 3.677, 0.669]], "O": [[10.826, 8.552, 0.022], [5.574, 5.002, 4.078], [7.49, 5.484, 0.53], [9.306, 10.139, 9.309], [2.631, 6.929, 0.485], [10.504, 2.093, 4.357], [6.738, 9.302, 7.786], [1.63, 0.026, 10.811], [0.761, 4.509, 4.262], [5.737, 6.669, 9.694], [8.559, 7.835, 1.166], [5.773, 1.415, 4.592], [4.285, 8.102, 7.392], [0.028, 3.478, 7.075], [3.103, 2.755, 8.082], [8.755, 9.086, 4.155], [1.341, 7.872, 5.437], [6.779, 7.385, 5.757], [1.527, 2.585, 1.792], [10.794, 5.772, 0.388], [3.198, 5.427, 9.035], [5.484, 3.225, 6.368], [1.579, 8.691, 2.75], [6.595, 1.154, 0.027], [9.442, 5.763, 5.997], [2.319, 2.207, 5.649], [5.765, 3.746, 9.686], [6.761, 9.45, 10.584], [7.628, 6.181, 3.131], [0.751, 3.38, 9.607], [2.009, 8.38, 8.992], [4.893, 0.943, 2.067], [0.171, 10.389, 5.186], [8.076, 3.47, 5.209], [5.731, 0.832, 7.87], [10.246, 10.468, 2.112], [3.078, 6.44, 3.407], [8.47, 0.242, 5.822], [9.594, 3.983, 2.008], [8.18, 1.216, 2.924], [8.415, 1.601, 8.086], [10.345, 6.929, 3.161], [3.437, 10.837, 8.601], [2.943, 10.459, 6.172], [3.386, 3.485, 3.73], [6.507, 5.412, 7.524], [4.613, 4.508, 1.237], [2.116, 0.652, 3.394], [8.486, 6.865, 8.966], [8.974, 4.368, 8.743], [3.878, 9.488, 3.734], [3.303, 5.418, 6.271], [6.303, 9.628, 2.512], [3.967, 9.681, 0.554], [6.8, 3.415, 1.997], [9.421, 8.502, 6.764], [5.25, 6.954, 1.484], [0.409, 0.887, 8.111], [5.854, 9.958, 5.426], [9.708, 1.949, 10.762], [3.765, 2.027, 10.795], [0.616, 6.199, 8.291]], "Sn": [[10.08, 3.869, 5.305], [9.147, 5.926, 1.747], [4.2, 5.87, 10.74], [7.638, 9.141, 5.902], [5.422, 2.694, 0.726], [2.194, 1.147, 7.278], [7.246, 5.17, 9.442], [10.017, 2.602, 8.735], [1.558, 2.602, 3.801], [1.984, 9.757, 4.428], [9.575, 0.227, 3.916], [4.771, 9.992, 7.12], [1.02, 7.053, 10.166]], "Zn": [[10.665, 8.57, 2.038], [8.968, 8.352, 10.103], [4.232, 2.457, 5.127], [7.009, 2.555, 3.687], [1.245, 6.442, 3.723], [4.464, 1.709, 9.078], [6.07, 7.354, 7.718], [7.565, 8.239, 2.869], [10.179, 7.72, 5.101], [1.69, 4.25, 8.192], [8.531, 2.379, 1.426], [6.664, 7.649, 0.32]]}}, "structure_relaxed_by_dft": {"cubic_cell_side_angstrom": 10.88, "positions_angstrom": {"Ga": [[6.104, 5.309, 2.269], [2.787, 9.745, 9.97], [3.771, 5.148, 4.446], [5.333, 10.674, 3.724], [9.668, 5.976, 7.848], [5.792, 10.471, 0.922]], "In": [[2.804, 0.874, 1.427], [2.431, 7.208, 7.116], [7.039, 1.834, 6.443], [3.567, 8.114, 2.178], [7.166, 5.436, 5.382], [10.08, 10.374, 7.195], [7.326, 0.064, 9.189], [10.49, 10.831, 0.067], [4.587, 4.425, 7.728], [0.274, 3.665, 0.67]], "O": [[10.816, 8.562, 0.026], [5.582, 4.988, 4.076], [7.493, 5.473, 0.537], [9.31, 10.149, 9.288], [2.626, 6.947, 0.474], [10.507, 2.091, 4.349], [6.739, 9.297, 7.789], [1.631, 0.029, 10.807], [0.773, 4.513, 4.267], [5.735, 6.664, 9.701], [8.555, 7.831, 1.17], [5.778, 1.418, 4.603], [4.28, 8.098, 7.407], [0.014, 3.478, 7.068], [3.107, 2.762, 8.074], [8.754, 9.09, 4.158], [1.342, 7.869, 5.434], [6.774, 7.385, 5.745], [1.538, 2.6, 1.789], [10.786, 5.765, 0.38], [3.202, 5.428, 9.037], [5.498, 3.234, 6.373], [1.578, 8.69, 2.747], [6.601, 1.158, 0.027], [9.44, 5.765, 5.981], [2.32, 2.202, 5.649], [5.774, 3.737, 9.689], [6.79, 9.449, 10.576], [7.636, 6.171, 3.138], [0.751, 3.365, 9.607], [1.989, 8.388, 8.978], [4.889, 0.944, 2.071], [0.175, 10.391, 5.19], [8.075, 3.471, 5.2], [5.73, 0.827, 7.86], [10.242, 10.479, 2.111], [3.088, 6.437, 3.39], [8.48, 0.239, 5.847], [9.587, 3.977, 2.023], [8.164, 1.213, 2.938], [8.379, 1.642, 8.104], [10.343, 6.916, 3.161], [3.439, 10.84, 8.598], [2.934, 10.447, 6.175], [3.397, 3.476, 3.725], [6.513, 5.41, 7.525], [4.589, 4.499, 1.23], [2.107, 0.648, 3.393], [8.479, 6.873, 8.973], [8.98, 4.378, 8.747], [3.877, 9.484, 3.74], [3.315, 5.426, 6.272], [6.302, 9.615, 2.514], [3.987, 9.664, 0.542], [6.798, 3.411, 1.985], [9.424, 8.469, 6.77], [5.251, 6.95, 1.487], [0.4, 0.892, 8.1], [5.854, 9.953, 5.426], [9.699, 1.947, 10.761], [3.761, 2.018, 10.786], [0.617, 6.198, 8.286]], "Sn": [[10.079, 3.869, 5.291], [9.15, 5.922, 1.745], [4.193, 5.879, 10.745], [7.64, 9.135, 5.906], [5.413, 2.692, 0.722], [2.192, 1.149, 7.28], [7.251, 5.17, 9.445], [10.007, 2.605, 8.729], [1.566, 2.602, 3.799], [1.98, 9.753, 4.428], [9.571, 0.23, 3.921], [4.768, 9.986, 7.116], [1.005, 7.061, 10.163]], "Zn": [[10.654, 8.572, 2.045], [8.939, 8.372, 10.107], [4.236, 2.459, 5.141], [6.998, 2.574, 3.687], [1.252, 6.44, 3.706], [4.473, 1.715, 9.067], [6.074, 7.352, 7.725], [7.559, 8.222, 2.881], [10.173, 7.691, 5.094], [1.682, 4.256, 8.2], [8.522, 2.362, 1.428], [6.657, 7.653, 0.327]]}}, "run_times": ["r²SCAN response to a field in our DFT code, 4 runs (98 to 103 atoms): 27 to 31 s each on one H100."]}